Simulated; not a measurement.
{"formula": "Ba2In5P5", "space_group": "Pnma", "property": "point defect", "of": {"defect": "interstitial H"}, "method": {"name": "HSE06 supercell at one k-point, with the atoms held where r²SCAN+rVV10 left them after a search in PBEsol, and corrected for its size", "program": "VASP 6.6.1, with our DFT code for the band gap and the permittivities, and pydefect 0.10.1 for the correction", "known_error": "Hydrogen's levels were 0.09 eV from measured ones on average in eight semiconductors."}, "notes": ["Charges from +1 to −1 were calculated, in a supercell of 144 atoms whose images lie 12.5 Å apart. There, at one mean-value k-point, away from Γ, VASP relaxed 13 defect structures with PBEsol, and then, with r²SCAN+rVV10, the best at each charge that the defect held. A relaxation stops, often at its first step in the second functional, once it is predicted to gain under 4 meV more in the first or 8 meV in the second, and that gain is counted. One that runs out of steps may have up to 50 meV left. The size correction (after Kumagai and Oba) uses a static permittivity of 18 to 22 by axis.", "Only its likeliest places were calculated, so a lower one may have been missed. Only the nearest neighbours are listed, so longer bonds may be left out."], "caution": "The crystal's structure or ground state is in some doubt; see the notes after the results.", "values": {"host_band_gap_eV": 0.86, "stable_charges": [1, -1], "transition_levels": [{"charges": "+1/-1", "above_valence_band_eV": 0.16, "below_conduction_band_eV": 0.69}]}, "structure": {"cell": {"a": 17.316, "b": 4.17, "c": 17.519}, "sites": [["Ba", "4c", 0.0196, 0.25, 0.1216], ["Ba", "4c", 0.0415, 0.25, 0.63], ["In", "4c", 0.1576, 0.25, 0.3102], ["In", "4c", 0.1717, 0.25, 0.9412], ["In", "4c", 0.2897, 0.25, 0.6258], ["In", "4c", 0.3134, 0.25, 0.2767], ["In", "4c", 0.3298, 0.25, 0.9725], ["P", "4c", 0.084, 0.25, 0.4412], ["P", "4c", 0.1046, 0.25, 0.8088], ["P", "4c", 0.3025, 0.25, 0.1249], ["P", "4c", 0.3849, 0.25, 0.5116], ["P", "4c", 0.3917, 0.25, 0.7353]], "relaxed_in": "r²SCAN+rVV10", "starting_structure": "a measured one from the Crystallography Open Database"}, "ground_state": {"method": "r²SCAN+rVV10", "program": "our DFT code", "energy_above_hull_meV_per_atom": 0, "magnetic_order": "none"}, "notes_on_the_results": {"notes": ["VASP then ran HSE06 on two of the defect's structures and on the perfect cell, with the atoms held. Those are the states that were stable in r²SCAN or might become so, and the hybrid hasn't tested any other charge. The valence-band top is the perfect cell's highest level, moved by r²SCAN's step from its k-point to the true top, and the gap of 0.9 eV is HSE06's by our DFT code.", "As the Fermi level rises through the gap, the defect's charge goes from +1 to −1. (+1/−1) lies 0.16 eV above the valence-band top and 0.69 eV below the conduction-band bottom. It takes more than one electron at once (negative U), and there the charge 0 lies 0.14 eV higher by a hydrogen-like estimate.", "Counting from the valence-band top, the study from r²SCAN+rVV10's energies, in the same gap, has (+1/−1) at 0.11 eV.", "At a charge of +1, it has 1 P at 1.46 Å. At a charge of −1, it has 3 Ba at 2.48 to 2.70 Å and 1 In at 2.97 Å.", "The remaining notes are on the crystal's structure and ground state.", "At its size, the gap in r²SCAN+rVV10 is typically 20 to 40% too narrow, by our tests, and can be under half the real one."]}, "run_times": {"this_property": ["Our DFT code, r²SCAN single point (48 atoms, 8 k-points): 37 s on 4 vCPUs (AMD EPYC).", "Our DFT code, r²SCAN single point (48 atoms, 40 k-points): 25 s on 16 vCPUs (AMD EPYC).", "Our DFT code, r²SCAN single point with band energies, 2 runs (48 atoms, 24 k-points): 30 s (bands at 5 k-points) and 77 s (bands at 68 k-points) on 16 vCPUs (AMD EPYC).", "Our DFT code, HSE06 single point with band energies (48 atoms, 5 k-points, bands at 1 k-point): 4.8 min on 32 vCPUs (AMD EPYC).", "Our DFT code, r²SCAN single point with band energies (48 atoms, 24 k-points, bands at 4 k-points): 43 s on 4 vCPUs (Intel Xeon 6975P-C).", "Our DFT code, r²SCAN DFPT Γ-point phonons, permittivity and Born charges with their ground state (48 atoms, 40 k-points, further k-points of its own for the field's response): 27 min on 16 vCPUs (AMD EPYC).", "pydefect, finite-size charge corrections, 17 runs: 2 to 4 s each on 4 vCPUs, summing to 42 s.", "Its runs, timed or not, include those on the perfect crystal, and the semilocal search for the defect's structures."]}}